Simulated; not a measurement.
{"material": "amorphous Sn₅₁Ga₃₀Hf₁₉ oxide", "nominal_atomic_percent": {"Ga": 10.53, "Hf": 6.67, "O": 64.91, "Sn": 17.89}, "how_its_cells_were_made": "The learned potential PET-MAD-S 1.6 cooled 6 melts of about 101 atoms (starting temperature 3300 to 3600 K) at 73 to 80 K/ps, with its pressure corrected to DFT's, to 45% of their starting temperature, and then to 300 K in a few ps. VASP, in r²SCAN+rVV10 without spin, then relaxed each glass's atoms and volume at 0 K. Springs kept the hot anions from pairing. So fast a quench leaves more disorder than a real glass has, and the composition may really crystallise or unmix.", "cell": "Number 6 of 6. One cell's values scatter about the glass's.", "atoms_in_the_cell": {"Ga": 12, "Hf": 6, "O": 66, "Sn": 18}, "structure": {"method": "A learned potential's quench, last relaxed in r²SCAN+rVV10 by our DFT code.", "cubic_cell_side_angstrom": 10.727, "positions_angstrom": {"Ga": [[2.32, 5.2, 4.6], [3.46, 1.08, 5.05], [1.03, 3.5, 9.85], [5.79, 0.4, 6.19], [7.39, 5.93, 2.88], [5.71, 7.24, 8.12], [2.84, 4.64, 1.89], [5.94, 10.3, 2.4], [8.12, 1.11, 9.68], [5.15, 5.42, 5.04], [2.78, 8.9, 9.12], [6.45, 3.02, 4.22]], "Hf": [[10.5, 7.41, 9.68], [0.25, 4.74, 6.96], [0.82, 7.87, 6.56], [5.68, 9.87, 9.55], [0.45, 9.99, 4.3], [8.43, 4.72, 9.83]], "O": [[6.27, 7.85, 9.83], [3.69, 4.35, 5.67], [9.47, 9.11, 5.18], [5.11, 0.57, 7.95], [3.31, 6.36, 1.09], [1.57, 3.92, 0.82], [6.49, 4.22, 10.5], [0.97, 9.94, 6.29], [4.52, 8.71, 8.24], [7.21, 5.22, 8.16], [10.32, 2.94, 2.6], [10.65, 1.3, 5.15], [4.68, 0.86, 2.13], [3.79, 1.73, 10.57], [6.3, 6.65, 1.49], [7.47, 7.67, 7.31], [1.8, 4.5, 8.43], [2.63, 1.72, 6.59], [1.66, 7.58, 8.41], [1.3, 0.75, 1.02], [1.79, 8.33, 4.72], [1.33, 8.74, 10.69], [9.53, 0.52, 7.48], [6.44, 4.19, 5.88], [0.44, 8.83, 2.52], [3.87, 9.67, 10.51], [6.5, 9.66, 0.79], [2.71, 3.52, 3.38], [7.15, 1.7, 6.75], [10.08, 6.51, 6.12], [1.51, 1.92, 9.13], [6.03, 4.71, 3.5], [10.03, 5.61, 8.62], [8.11, 2.8, 8.88], [6.34, 1.19, 10.24], [1.42, 5.79, 2.9], [3.13, 9.06, 2.36], [10.1, 0.26, 2.86], [4.45, 4.09, 1.21], [8.31, 7.78, 2.56], [4.44, 6.03, 9.12], [4.94, 6.41, 6.65], [7.56, 10.63, 3.19], [7.08, 9.86, 5.88], [6.85, 2.44, 2.23], [2.33, 10.53, 8.43], [7.36, 6.73, 4.69], [10.67, 2.75, 7.32], [10.04, 3.77, 10.56], [7.63, 10.19, 8.87], [10.1, 8.51, 7.98], [1.9, 6.07, 6.35], [0.4, 6.43, 0.64], [9.41, 8.92, 0.01], [2.09, 0.75, 3.84], [8.2, 2.37, 4.36], [4.17, 10.12, 5.42], [5.69, 8.82, 3.53], [9.11, 0.94, 0.53], [8.63, 6.63, 10.35], [0.82, 4.09, 5.07], [9.02, 4.21, 6.32], [8.64, 4.98, 1.91], [5.21, 1.71, 4.9], [3.84, 6.51, 4.12], [4.53, 3.36, 8.23]], "Sn": [[0.86, 0.89, 7.39], [10.58, 10.16, 1.03], [9.06, 2.16, 6.2], [8.1, 5.97, 6.42], [3.78, 8.52, 4.23], [7.69, 8.8, 4.18], [5.52, 2.5, 0.72], [6.47, 3.34, 7.73], [3.49, 5.15, 7.53], [3.11, 0.14, 1.14], [5.1, 5.75, 0.23], [3.46, 1.56, 8.56], [7.64, 8.02, 0.66], [1.78, 7.57, 1.68], [8.55, 9.46, 7.23], [8.65, 1.59, 2.52], [1.03, 2.5, 3.89], [10.57, 4.75, 1.64]]}}, "density": {"method": "The volume that VASP's r²SCAN+rVV10 gave after the learned potential's quench.", "known_error": "It was 4% from the measured density (root mean square) in 45 oxide glasses and dense films.", "g_per_cm3": 6.86}, "thermal_conductivity": {"method": "Calculated by the harmonic theory of Allen and Feldman, in r²SCAN+rVV10 without spin, by our plane-wave PAW DFT code. That relaxed the cell's atoms again at its volume, to 0.003 eV/Å, and found its force constants by perturbation theory, at 500 eV and Γ. They were interpolated to 4×4×4 wavevectors, with the long-ranged forces of the Born charges. A mode's diffusivity sums its couplings to the others by the heat flux, and we gave that sum's delta function a Gaussian's standard deviation of 1.1 meV, which is four spacings of the lower half of the modes. The modes have Bose–Einstein statistics, and the structure is frozen at every temperature. Anharmonicity, the long free paths of sound waves, any electrons' heat and a film's interfaces are left out.", "known_error": "It usually reads low, and it failed its check on films. For about 55 bulk oxide glasses at room temperature, it gave a median 0.8 of the measured value, and 0.65 to 1.1 for eight in ten. About a quarter of those were measured as diffusivities, which we multiplied by our own heat capacities. For 19 oxide and nitride films the median was 0.8 too, but that range was 0.5 to 1.6, and it predicted the changes between one laboratory's films no better than assuming none. In–Zn and In–Ga–Zn oxides read 0.45 to 0.75, and no oxide of Hf or Zr could be checked. Other temperatures are nearly unchecked, and the cold values can be much lower still, as Si₃N₄'s was at 100 K.", "at_300_k_w_per_m_k": 0.866, "along_x_y_and_z_at_300_k_w_per_m_k": [0.921, 0.849, 0.827], "by_temperature_w_per_m_k": {"100 K": 0.446, "150 K": 0.609, "200 K": 0.725, "250 K": 0.807, "300 K": 0.866, "400 K": 0.938, "500 K": 0.979, "600 K": 1.0}}, "dielectric_response": {"method": "Perturbation theory in r²SCAN+rVV10 by our DFT code, on a shifted 2×2×2 mesh, with the ions' part from the harmonic modes at Γ. One soft mode can dominate that part in a cell.", "known_error": "These weren't themselves checked against measurements. In 356 oxide cells both constants were a median 2% above those of a method in VASP, whose static constant erred by about 25% against measured oxides. That one was 1.6 to 1.8 times too high for five of nine films with much La or Zr, and only 0.4 to 0.6 of the four highest measured constants, those of Nb₂O₅, SrTa₂O₆, LaLuO₃ and a bismuth borate.", "electronic_dielectric_constant": 4.16, "static_dielectric_constant": 15.7, "mean_born_charges_e": {"Ga": 3.11, "Hf": 4.87, "O": -2.14, "Sn": 4.14}}, "run_times": ["r²SCAN+rVV10 relaxation, perturbation theory with a field and Allen–Feldman sums in our DFT code (102 atoms): 603 s on 16 vCPUs (AMD EPYC)."]}